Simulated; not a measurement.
{"formula": "Na4NpO4", "space_group": "C2/m", "property": "effective masses", "method": {"name": "r²SCAN without spin–orbit coupling or phonons, as the bare bands' conductivity masses, averaged over each edge's carriers at 300 K", "program": "The DFT code and BoltzTraP2 26.3.1"}, "notes": ["A carrier's mass is the harmonic mean over directions.", "The distance to the next band is the least at one k-point, among the states within 0.1 eV of the edge.", "The masses are averaged over magnetic domains.", "The moments are held in their order, which a real crystal may have lost at 300 K. Another order, even of nearly the same energy, can halve or double a heavy mass.", "Values are capped at 50 mₑ. A heavier mass is only rough, and the interpolation's noise can make it far too light.", "In reality an actinide's 5f bands are much changed by spin–orbit coupling and by correlation, which are left out, so the figures for any edge that is made of them are only a rough guide.", "The remaining notes are on the crystal's structure and ground state.", "A partly filled 5f shell has several states in r²SCAN, and a calculation can end in one that is up to 0.1 eV per atom above the lowest, with another gap and another ranking of the magnetic orders.", "The ground state's moments on neptunium are the spins alone, without the orbital moments that spin–orbit coupling brings. The real moments on neptunium, and their order, may be quite different, or they may vanish.", "r²SCAN puts the filled 5f levels of neptunium too high and the empty ones too low, so the real gap may be much wider than r²SCAN's, as it was by 1.5 to 2 eV in our tests of three dioxides.", "The ground state's two gaps alone don't show whether spin–orbit coupling has inverted the bands.", "With spin–orbit coupling a gap in r²SCAN is usually too narrow, unless the bands are inverted, so it needn't be nearer the real one than the gap without.", "r²SCAN can choose the wrong magnetic order, or give one to a crystal that really has none."], "caution": "Some of these results are doubtful; see the notes after them.", "values": {"electron_mass_mₑ": 0.81, "electron_masses_by_direction_mₑ": {"along b": 0.7, "at 10° from a": 0.75, "at 10° from the normal to the ab plane": 1.1}, "electron_density_of_states_mass_mₑ": 0.79, "effective_density_of_conduction_states_at_300_K_per_cm3": 1.8e+19, "distance_to_the_next_conduction_band_of_its_spin_eV": 1.08, "hole_mass_mₑ": "over 50", "hole_masses_by_direction_mₑ": {"at 6° from a": "over 50", "along b": "over 50", "at 6° from the normal to the ab plane": "over 50"}, "hole_density_of_states_mass_mₑ": 26, "effective_density_of_valence_states_at_300_K_per_cm3": 3.3e+21, "distance_to_the_next_valence_band_of_its_spin_eV": 0.0}, "structure": {"cell": {"a": 11.389, "b": 3.492, "c": 8.172, "beta": 122.05}, "sites": [["Na", "4i", 0.204, 0, 0.8186], ["Na", "4i", 0.3654, 0, 0.6005], ["Np", "2a", 0, 0, 0], ["O", "4i", 0.1985, 0, 0.2769], ["O", "4i", 0.4243, 0, 0.109]], "relaxed_in": "r²SCAN", "starting_structure": "a calculated one from the Alexandria database"}, "ground_state": {"method": "r²SCAN", "program": "dft", "energy_above_hull_meV_per_atom": 41, "magnetic_order": "antiferromagnetic"}, "notes_on_the_results": {"notes": ["Spin–orbit coupling, which is left out, takes much of r²SCAN's gap, so the real masses may be far from these, and even several times lighter.", "Holes: 63 mₑ at 6° from a, 70 along b and 170 at 6° from the normal to the ab plane, with a harmonic mean of 84. Their density-of-states mass, with all bands and valleys, is 26.0 mₑ. At the edge's own wavevector, the next band of its spin lies 0.05 eV lower. Among the states within 0.1 eV of the edge, that vertical distance falls to zero.", "The gap of these bands, 0.47 eV, is well under HSE06's, 1.99, so their edges may be other states than the real ones, or have other shapes.", "The magnetic cell is twice as large as the crystal's primitive cell. That folds the bands, so the next band can be the same one, brought from another wavevector."], "on_the_method": {"known_error": "We have no test on magnets or on bands as narrow as its holes', whose masses depend strongly on the functional, and whose real carriers often hop as small polarons."}}, "run_times": {"this_property": ["r²SCAN single point with band energies, 5 runs (18 atoms, 175 k-points, spin-polarised): from 2.6 min (bands at 201 k-points) to 5.1 min (bands at 320 k-points) on 16 vCPUs (Intel Xeon), summing to 17 min.", "BoltzTraP2, band interpolation and Boltzmann transport (18 atoms, 8 bands, 508 irreducible k-points): 7 s on 4 vCPUs (AMD EPYC).", "Together these used 4.5 vCPU-hours."]}}